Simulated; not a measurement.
{"formula": "Hf2Ni", "space_group": "I4/mcm", "property": "electron–phonon coupling and superconductivity", "method": {"name": "Harmonic phonons and their coupling to the electrons by linear response in PBEsol, with spin–orbit coupling, and then the isotropic Eliashberg equations, with an assumed μ* of 0.13, the conventional value (arXiv:cond-mat/9604124), which we take at the phonons' root mean square energy", "program": "dft", "known_error": "In our tests on 11 heavy superconductors it gave 0.4 to 3.4 times the measured transition temperatures, and typically 0.8 times."}, "notes": ["The mesh of phonons stands for a supercell 15 Å wide. The electrons' smearing of 0.4 eV, with which the phonons were calculated, can hide a weak charge-density wave. For the sums over the Fermi surface, the phonons and their coupling were interpolated onto a much denser mesh.", "In our test, V and two compounds of Ni got three to five times their measured transitions, and other crystals that are rich in V, Cr or Ni may too.", "Our own script gets the gap at 0 K, which is Δ and not 2Δ, from the isotropic transition by Mitrović's fit, the coherence length from that gap, and the penetration depth from λ and the plasma energy, as means over directions for a crystal without defects.", "It's in PBEsol since we don't run r²SCAN's linear response with spin–orbit coupling."], "caution": "Some of these results are doubtful; see the notes after them.", "values": {"electron_phonon_coupling_lambda": 0.44, "lambda_by_the_element_that_moves": {"Hf": 0.35, "Ni": 0.08}, "three_lowest_branches_share_of_lambda_percent": 40, "most_strongly_coupled_share_of_the_zone_that_gives_half_of_lambda_percent": 40, "superconducting_temperature_K": 0.33, "superconducting_temperature_at_other_mu_star_K": {"0.10": 0.69, "0.16": 0.13}, "superconducting_temperature_anisotropic_K": 0.27, "superconducting_temperature_by_mcmillans_formula_K": 0.4, "superconducting_temperature_by_allen_and_dynes_formula_K": 0.41, "superconducting_gap_meV": 0.051, "london_penetration_depth_nm": 150, "coherence_length_nm": 460, "sommerfeld_coefficient_with_phonon_enhancement_mJ_per_K2_per_mol_of_formula_units": 6.8, "states_of_both_spins_at_fermi_level_per_eV_per_atom": 0.67, "plasma_energy_eV": 1.6, "root_mean_square_fermi_speed_1e6_m_per_s": 0.16, "coupling_weighted_logarithmic_mean_phonon_energy_meV": 10, "coupling_weighted_root_mean_square_phonon_energy_meV": 13, "lambda_times_mean_square_phonon_energy_meV2": 77, "phonon_energy_below_which_half_of_lambda_lies_meV": 11, "highest_phonon_energy_meV": 29}, "measured": ["Measured: superconducting temperature 0.87 K (C16)."], "structure": {"cell": {"a": 6.377, "c": 5.23}, "sites": [["Hf", "8h", 0.165, 0.665, 0], ["Ni", "4a", 0, 0, 0.25]], "relaxed_in": "r²SCAN", "starting_structure": "a measured one from the Crystallography Open Database"}, "ground_state": {"method": "r²SCAN", "program": "dft", "energy_above_hull_meV_per_atom": 13, "magnetic_order": "none"}, "notes_on_the_results": {"notes": ["The values aren't for the structure given, but for the one to which it relaxes again in PBEsol without spin–orbit coupling, where its volume is 2.6% smaller.", "The anisotropic transition temperature is from equations that let the gap vary over the Fermi surface, and follow the density of states away from the Fermi level. At a quarter of that temperature, the middle 90% of the states at the Fermi level have gaps of 0.029 to 0.053 meV, a spread of 58% of their mean. With a transition under 1 K, that spread is unsure, and isn't among the values.", "With an eighth of the points on the mesh for the Fermi surface, λ comes out within 1%, and the transition within 0.1 K. The density of states on the mesh for the Fermi surface is 5% above the converged one, so λ is probably about as much too high. The figure that is given for the states at the Fermi level is the converged one, and not the mesh's. The phonons' own mesh wasn't refined. The phonons were calculated directly at none of the wavevectors that would double the primitive cell, so an instability there could be missed.", "The remaining notes are on the crystal's structure and ground state.", "Learned potentials relaxed some other structures of this formula and put them higher, and DFT didn't calculate them, so one may still be lower."]}, "run_times": {"this_property": ["PBEsol single point, 2 runs (6 atoms): 4 s (5×5×5 k-mesh) and 11 s (864 k-points) on 4 vCPUs (AMD EPYC).", "PBEsol relaxation (6 atoms, 7×7×7 k-mesh, 5 steps): 11 s on 4 vCPUs (AMD EPYC).", "PBEsol+SOC DFPT electron–phonon coupling with its ground state, Boltzmann resistivity and Eliashberg equations (6 atoms, 6×6×6 k-mesh, 3×3×3 q-mesh, 16×16×16 fine k- and q-mesh): 24 min on 60 vCPUs (Intel Xeon).", "Together these used 24 vCPU-hours."]}}